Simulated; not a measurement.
{"formula": "Sc5MgPd4", "space_group": "P4/mmm", "property": "relaxed structure and formation energy", "method": {"name": "r²SCAN", "program": "dft", "known_error": "On alloys and other crystals with few anions or none in our tests, it missed measured formation enthalpies by 0.05 eV per atom and volumes by 1.5% on average. Its competing phases and elements may have used any of our builds. Put on one zero, their energies agreed within 0.13 meV per atom in nine of ten, but about one magnetic run in fifty ended in another state."}, "notes": ["A learned potential took the relaxation's first steps, and DFT finished it. No distortion of lower symmetry was looked for, except any that an order of spins or orbitals brings, so the crystal may be unstable against one.", "The hull is built from a list of measured and predicted phases of these elements, in the same method. Most of those were relaxed by a learned potential and then loosely by DFT, which in a few left the potential's cell as it was.", "In our tests the cohesive energies of 22 transition metals missed by 0.4 eV per atom on average, and a compound carries its elements' errors in proportion.", "The states at the Fermi level are averaged over about 0.1 eV.", "A label such as Sc1 counts that element's sites, in the structure's order.", "The formation energy is relative to hcp Sc (ferromagnetic in r²SCAN, unlike the real metal; the moments lower that metal by about 40 meV per Sc atom), hcp Mg and fcc Pd (ferromagnetic in r²SCAN, unlike the real metal; the moments lower that metal by about 10 meV per Pd atom).", "Our list of phases has no other structure of this formula, so none was compared."], "structure": {"cell": {"a": 3.309, "c": 17.397}, "sites": [["Sc", "1a", 0, 0, 0], ["Sc", "2g", 0, 0, 0.1886], ["Sc", "2g", 0, 0, 0.3747], ["Mg", "1d", 0.5, 0.5, 0.5], ["Pd", "2h", 0.5, 0.5, 0.0952], ["Pd", "2h", 0.5, 0.5, 0.286]], "relaxed_in": "r²SCAN", "before_relaxation": {"source": "a calculated one from the Alexandria database", "space_group": "P4/mmm", "cell": {"a": 3.302, "c": 17.612}, "sites": [["Sc", "1a", 0, 0, 0], ["Sc", "2g", 0, 0, 0.19], ["Sc", "2g", 0, 0, 0.3773], ["Mg", "1d", 0.5, 0.5, 0.5], ["Pd", "2h", 0.5, 0.5, 0.0962], ["Pd", "2h", 0.5, 0.5, 0.2877]]}}, "values": {"formation_energy_eV_per_atom": -0.73, "energy_above_hull_meV_per_atom": 19, "cohesive_energy_eV_per_atom": 4.56, "band_gap_eV": 0.0, "states_at_fermi_level_per_eV_per_atom": 0.69, "unenhanced_sommerfeld_coefficient_mJ_per_K2_per_mol_of_atoms": 1.62, "density_g_per_cm3": 5.88, "volume_Å3_per_atom": 19.05, "magnetic_order": "none", "dimensions_of_bonding": 3, "is_polar": false, "nearest_neighbours_Å": {"Sc–Pd": 2.8, "Sc–Mg": 3.2}, "neighbours": {"Sc1": "8 Pd at 2.87 Å and 6 Sc (2 at 3.28 and 4 at 3.31 Å)", "Sc2": "8 Pd (4 at 2.85 and 4 at 2.89 Å) and 6 Sc (1 at 3.24, 1 at 3.28 and 4 at 3.31 Å)", "Sc3": "4 Pd at 2.80 Å, 4 Mg at 3.20 Å and 5 Sc (1 at 3.24 and 4 at 3.31 Å)", "Mg": "8 Sc at 3.20 Å and 4 Mg at 3.31 Å", "Pd1": "8 Sc (4 at 2.85 and 4 at 2.87 Å) and 6 Pd (5 at 3.31 and 1 at 3.32 Å)", "Pd2": "8 Sc (4 at 2.80 and 4 at 2.89 Å) and 5 Pd (4 at 3.31 and 1 at 3.32 Å)"}, "shortest_distances_of_other_pairs_Å": {"Mg–Pd": 3.72}, "lowest_mixture_of_other_formulas": [{"formula": "Sc2MgPd2", "space_group": "P4/mbm", "share_of_atoms": 0.5, "formation_energy_eV_per_atom": -0.738, "structure_is_from": "OQMD"}, {"formula": "Sc2Pd", "space_group": "Fd-3m", "share_of_atoms": 0.3, "formation_energy_eV_per_atom": -0.662, "structure_is_from": "the Materials Project"}, {"formula": "ScPd", "space_group": "Pm-3m", "share_of_atoms": 0.2, "formation_energy_eV_per_atom": -0.908, "structure_is_from": "the Materials Project"}], "energy_above_that_mixture_meV_per_atom": 19}, "notes_on_the_results": {"notes": ["No lower state came from starting with parallel or opposed spins."]}, "run_times": {"relaxation_and_ground_state": ["The learned potential PET-MAD, first guess at the structure, which DFT may not use (10 atoms): 9 s on 4 vCPUs (AMD EPYC).", "r²SCAN single point, 11 runs: from 10 s (10 atoms, 162 k-points, light settings) to 29 s (20 atoms, 81 k-points, spin-polarised, light settings) on 4 vCPUs (AMD EPYC), summing to 3.3 min.", "r²SCAN single point, 2 runs (20 atoms, spin-polarised, light settings): 14 s (98 k-points) and 17 s (100 k-points) on 16 vCPUs (AMD EPYC).", "r²SCAN relaxation, 2 runs (10 atoms): 14 s (256 k-points, 6 steps) and 16 s (484 k-points, 5 steps) on 16 vCPUs (AMD EPYC).", "r²SCAN single point with band energies (10 atoms, 288 k-points, bands at 141 k-points): 12 s on 16 vCPUs (AMD EPYC).", "Together these used 33 vCPU-minutes."]}}